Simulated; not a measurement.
{"formula": "Ba2SrBN3", "space_group": "P4/mmm", "property": "band gap under pressure", "method": {"name": "r²SCAN, from cells of slightly less and more volume with the shape and atoms relaxed, at 0 K", "program": "dft", "known_error": "In our tests of r²SCAN on nine mostly stiff crystals without moments, the gap's dE/d ln V was on average 1.0 eV from the measured one and its dE/dP 7 meV per GPa, though a soft crystal's error per GPa can be many times that."}, "notes": ["The remaining notes are on the crystal's structure and ground state.", "The gap in r²SCAN is typically 20 to 30% too narrow, by our tests."], "values": {"gap_slope_with_pressure_meV_per_GPa": -39.9, "gap_slope_with_log_volume_eV": 2.6, "least_direct_gap_slope_with_log_volume_eV": 2.68, "hydrostatic_bulk_modulus_GPa": 65.0}, "structure": {"cell": {"a": 4.027, "c": 8.561}, "sites": [["Ba", "2g", 0, 0, 0.2906], ["Sr", "1c", 0.5, 0.5, 0], ["B", "1d", 0.5, 0.5, 0.5], ["N", "1a", 0, 0, 0], ["N", "2h", 0.5, 0.5, 0.342]], "relaxed_in": "r²SCAN", "starting_structure": "a calculated one, made by putting other elements into a structure from the Materials Project or the Crystallography Open Database and relaxing it with the learned potential PET-OMat"}, "ground_state": {"method": "r²SCAN", "program": "dft", "energy_above_hull_meV_per_atom": 11, "band_gap_eV": 1.13, "magnetic_order": "none"}, "notes_on_the_results": {"notes": ["With 2% less and more volume (steps of 0.02 in ln V), and the shape and atoms relaxed, the pressure changes by +1.36 and −1.24 GPa, which is a bulk modulus of 65.0 GPa. Each 1% of volume changes a by 0.37% and c by 0.27%.", "The r²SCAN gap changes by −53 meV when squeezed and by +51 meV when stretched, so dE/d ln V is 2.60 eV and dE/dP is −39.9 meV per GPa.", "The least direct gap changes by −55 meV when squeezed and by +52 meV when stretched, so its dE/d ln V is 2.68 eV and its dE/dP is −41.2 meV per GPa."]}, "run_times": {"this_property": ["r²SCAN relaxation in a fixed cell, 5 runs (7 atoms, 294 k-points): from 12 s (1 step) to 22 s (4 steps) on 4 vCPUs (AMD EPYC), summing to 84 s.", "r²SCAN single point with band energies, 3 runs (7 atoms, 64 k-points, bands at 25 k-points): 9 to 10 s each on 4 vCPUs (AMD EPYC), summing to 28 s.", "Together these used 7.5 vCPU-minutes."]}}